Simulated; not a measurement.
{"formula": "CaZn2F6", "space_group": "C2/m", "property": "Seebeck coefficient against doping and temperature", "of": {"carriers": "holes"}, "method": {"name": "Boltzmann equation at a constant relaxation time, on r²SCAN's bands with spin–orbit coupling", "program": "The DFT code and BoltzTraP2 26.3.1", "known_error": "In our only tests with gaps over 1 eV in r²SCAN, on three oxides and TiCoSb, whose gaps reach 2.2 eV, it fell short of all 14 measured coefficients, typically by a third."}, "notes": ["BoltzTraP2 interpolated the bands from 310 k-points that symmetry leaves distinct, and misses further points near the edges by about 1 meV.", "Each mass is that of one parabolic band with as many holes and the same conductivity or Seebeck coefficient.", "The values without an axis are for grains of all orientations side by side. In so low a symmetry the axes are the conductivity's principal ones, which are found anew at each doping and temperature.", "While one sign of carrier conducts, the coefficient depends on how the relaxation time changes with energy, and not on its length. The second set of values has scattering in proportion to the density of states, which in doped crystals missed measurements by more, nearly always falling short, and sometimes had the wrong sign.", "Doping only moves the Fermi level in the static crystal's bands, which is crude at 10²¹ per cm³. Phonon drag and polarons are left out, and whether the crystal can be so doped or so heated isn't calculated.", "The remaining notes are on the crystal's structure and ground state.", "The gap of a halide in r²SCAN is typically 25 to 35% too narrow, by our tests."], "caution": "Some of these results are doubtful; see the notes after them.", "structure": {"cell": {"a": 10.235, "b": 3.87, "c": 7.086, "beta": 119.73}, "sites": [["Ca", "2a", 0, 0, 0], ["Zn", "4i", 0.1737, 0, 0.6054], ["F", "4i", 0.0161, 0, 0.693], ["F", "4i", 0.2829, 0, 0.4074], ["F", "4i", 0.3526, 0, 0.8966]], "relaxed_in": "r²SCAN", "starting_structure": "a calculated one from the Alexandria database"}, "values": {"net_doping_per_cm3": [1e+18, 1e+19, 1e+20, 1e+21], "seebeck_coefficient_microvolt_per_K": {"300 K": [759, 561, 363, 171], "600 K": [829, 631, 433, 237], "900 K": [865, 667, 469, 271]}, "seebeck_coefficient_with_scattering_by_density_of_states_microvolt_per_K": {"300 K": [721, 522, 326, 146], "600 K": [803, 605, 407, 213], "900 K": [852, 653, 455, 260]}, "seebeck_coefficient_by_axis_microvolt_per_K": {"best conducting": {"300 K": [776, 578, 381, 189], "600 K": [845, 646, 448, 251], "900 K": [874, 676, 478, 279]}, "second": {"300 K": [736, 537, 339, 142], "600 K": [795, 597, 398, 201], "900 K": [837, 639, 441, 245]}, "third": {"300 K": [751, 553, 355, 167], "600 K": [855, 657, 460, 268], "900 K": [899, 701, 502, 304]}}, "conductivity_over_relaxation_time_1e18_per_ohm_m_s": {"300 K": [0.0066, 0.066, 0.66, 6.2], "600 K": [0.0054, 0.054, 0.54, 5.2], "900 K": [0.0046, 0.046, 0.46, 4.5]}, "conductivity_over_relaxation_time_by_axis_1e18_per_ohm_m_s": {"best conducting": {"300 K": [0.011, 0.11, 1.1, 11], "600 K": [0.011, 0.11, 1.1, 10], "900 K": [0.0096, 0.096, 0.96, 9.4]}, "second": {"300 K": [0.008, 0.08, 0.79, 6.9], "600 K": [0.0051, 0.051, 0.5, 4.6], "900 K": [0.0038, 0.038, 0.37, 3.5]}, "third": {"300 K": [0.00064, 0.0064, 0.063, 0.57], "600 K": [0.00055, 0.0055, 0.055, 0.54], "900 K": [0.00055, 0.0055, 0.055, 0.55]}}, "fermi_level_below_the_valence_band_top_eV": {"300 K": [-0.17, -0.11, -0.05, 0.02], "600 K": [-0.39, -0.27, -0.15, -0.02], "900 K": [-0.63, -0.45, -0.27, -0.09]}, "conductivity_mass_in_electron_masses": {"300 K": [4.2, 4.2, 4.3, 4.5], "600 K": [5.2, 5.2, 5.2, 5.5], "900 K": [6.1, 6.1, 6.1, 6.3]}, "seebeck_mass_in_electron_masses": {"300 K": [7.8, 7.8, 7.8, 7.4], "600 K": [6.7, 6.7, 6.7, 6.6], "900 K": [5.9, 5.9, 5.9, 5.8]}, "highest_power_factor_over_relaxation_time_1e10_W_per_m_K2_s": {"300 K": 18, "600 K": 29, "900 K": 33}, "doping_at_that_power_factor_per_cm3": {"300 K": 1e+21, "600 K": 1e+21, "900 K": 1e+21}, "seebeck_coefficient_at_that_power_factor_microvolt_per_K": {"300 K": 171, "600 K": 237, "900 K": 271}, "gap_of_these_bands_eV": 5.13}, "ground_state": {"method": "r²SCAN", "program": "dft", "energy_above_hull_meV_per_atom": 37, "magnetic_order": "none"}, "notes_on_the_results": {"notes": ["The bands have a gap of 5.13 eV, against a gap of 5.14 eV without spin–orbit coupling.", "Within 0.3 eV of their top, the valence bands have maxima at a point near k = (0.01, 0.42, 0.49) (2 valleys) and at a point near k = (1.04, 0.43, −0.41) (2 valleys, 0.12 eV lower). Here k is in the reciprocal axes of the conventional cell. Valleys with a barrier of under 15 meV between them count as one.", "The highest power factor is sought among the dopings of 10¹⁷ to 10²¹ per cm³ that give the coefficient the carriers' own sign, and leave the Fermi level within 0.5 eV of the gap. At 300, 600 and 900 K it is still rising at one of those limits.", "The remaining notes are on the crystal's structure and ground state.", "Another structure of this formula, one from Alexandria in space group P-31m, lies 20 meV per atom below the crystal."]}, "run_times": {"this_property": ["r²SCAN+SOC single point with band energies, 3 runs (9 atoms, 100 k-points): from 12 s (bands at 86 k-points) to 35 s (bands at 222 k-points) on 16 vCPUs (Intel Xeon), summing to 59 s.", "BoltzTraP2, band interpolation and Boltzmann transport (9 atoms, 5 bands, 310 irreducible k-points): 10 s on 4 vCPUs (Intel Xeon).", "BoltzTraP2, band interpolation and search for valleys (9 atoms, 5 bands, 310 irreducible k-points): 4 s on 4 vCPUs (Intel Xeon).", "Together these used 17 vCPU-minutes."]}}